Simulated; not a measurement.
{"formula": "GaGeI", "space_group": "Cmcm", "property": "relaxed structure and formation energy", "method": {"name": "r²SCAN+rVV10", "program": "dft", "known_error": "On layered crystals in our tests, it missed measured formation enthalpies by 0.08 eV per atom and volumes by 1.9% on average. Its competing phases and elements may have used any of our builds. Put on one zero, their energies agreed within 0.13 meV per atom in nine of ten, but about one magnetic run in fifty ended in another state."}, "notes": ["A learned potential took the relaxation's first steps, and DFT finished it. No distortion of lower symmetry was looked for, except any that an order of spins or orbitals brings, so the crystal may be unstable against one.", "The values with spin–orbit coupling rest on a further run, with no atom moved. All the others leave it out.", "The hull is built from a list of measured and predicted phases of these elements, in the same method. Most of those were relaxed by a learned potential and then loosely by DFT, which in a few left the potential's cell as it was.", "Our list of phases has no other structure of this formula, so none was compared."], "caution": "Some of these results are doubtful; see the notes after them.", "values": {"formation_energy_eV_per_atom": -0.277, "energy_above_hull_meV_per_atom": 0, "cohesive_energy_eV_per_atom": 3.13, "band_gap_eV": 0.5, "gap_is_direct": false, "least_direct_gap_eV": 0.54, "density_g_per_cm3": 4.98, "volume_Å3_per_atom": 29.91, "magnetic_order": "none", "formation_energy_with_spin_orbit_eV_per_atom": -0.27, "band_gap_with_spin_orbit_eV": 0.47, "least_direct_gap_with_spin_orbit_eV": 0.52, "dimensions_of_bonding": 2, "is_polar": false, "nearest_neighbours_Å": {"Ga–Ge": 2.44, "Ga–I": 2.72}, "neighbours": {"Ga": "2 Ge at 2.44 Å (122° apart) and 2 I at 2.72 Å [GaGe₂I₂ tetrahedron, angles 95 to 122°]", "Ge": "2 Ga at 2.44 Å and 2 Ge at 2.47 Å", "I": "2 Ga at 2.72 Å (95° apart)"}, "lowest_mixture_of_other_formulas": [{"formula": "Ga2GeI2", "space_group": "I-4m2", "share_of_atoms": 0.833, "formation_energy_eV_per_atom": -0.322, "structure_is_from": "our own calculations"}, {"formula": "Ge", "share_of_atoms": 0.167}], "energy_above_that_mixture_meV_per_atom": -8}, "structure": {"cell": {"a": 4.257, "b": 21.024, "c": 4.009}, "sites": [["Ga", "4c", 0, 0.0907, 0.25], ["Ge", "4c", 0, 0.5343, 0.25], ["I", "4c", 0, 0.8218, 0.25]], "relaxed_in": "r²SCAN+rVV10", "before_relaxation": {"source": "a calculated one from the Open Quantum Materials Database", "space_group": "Cmcm", "cell": {"a": 4.35, "b": 22.344, "c": 4.083}, "sites": [["Ga", "4c", 0, 0.087, 0.25], ["Ge", "4c", 0, 0.5326, 0.25], ["I", "4c", 0, 0.8298, 0.25]]}}, "notes_on_the_results": {"notes": ["With a gap as narrow as this crystal's, r²SCAN+rVV10 can put the wrong valley lowest, as it does in Ge.", "The strongest bonds, judged by their lengths, form layers, and the shortest contact between those is I–I at 4.20 Å.", "The formation energy is relative to α-Ga, diamond Ge and solid I₂.", "No moments survive from a start with parallel spins.", "The band gap is indirect, from the zone-boundary point k = (0, 1, 0) to a point near k = (0, 1, 0.47). The least direct gap lies at the zone-boundary point k = (0, 1, 0). Here k is in the reciprocal axes of the conventional cell.", "In r²SCAN+rVV10, a gap as narrow as this crystal's is often half the real one, or less."]}, "run_times": {"relaxation_and_ground_state": ["The learned potential PET-MAD, first guess at the structure, which DFT may not use (6 atoms): 19 s on 4 vCPUs (Intel Xeon).", "r²SCAN+rVV10 single point, 2 runs (6 atoms, 60 k-points): 7 s and 10 s (spin-polarised) on 4 vCPUs.", "r²SCAN+rVV10 relaxation, 2 runs (6 atoms): 11 s (100 k-points, 7 steps) and 11 s (243 k-points, 3 steps) on 4 vCPUs.", "r²SCAN+rVV10 single point with band energies, 4 runs (6 atoms, 128 k-points): from 8 s (bands at 10 k-points) to 11 s (bands at 127 k-points) on 4 vCPUs, summing to 38 s.", "r²SCAN+rVV10+SOC single point with band energies (6 atoms, 60 k-points, bands at 10 k-points): 14 s on 4 vCPUs (AMD EPYC).", "Together these used 7.3 vCPU-minutes."]}}